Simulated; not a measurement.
{"formula": "Ba3GeS5", "space_group": "I4/mcm", "property": "effective masses", "method": {"name": "r²SCAN+rVV10 without spin–orbit coupling or phonons, as the bare bands' conductivity masses, averaged over each edge's carriers at 300 K", "program": "The DFT code and BoltzTraP2 26.3.1", "known_error": "In our tests against HSE06 with spin–orbit coupling, r²SCAN's mean masses were 8% off for the electrons of 12 semiconductors and 13% off for the holes of nine, which were mostly too light."}, "notes": ["A carrier's mass is the harmonic mean over directions.", "The distance to the next band is the least at one k-point, among the states within 0.1 eV of the edge.", "Coordinates of k are in the reciprocal axes of the conventional cell.", "The remaining notes are on the crystal's structure and ground state.", "The gap in r²SCAN+rVV10 is typically 20 to 30% too narrow, by our tests."], "values": {"electron_mass_mₑ": 0.61, "electron_masses_by_direction_mₑ": {"in the ab plane": 0.58, "along c": 0.68}, "electron_density_of_states_mass_mₑ": 0.59, "effective_density_of_conduction_states_at_300_K_per_cm3": 1.1e+19, "conduction_bottom_at": "zone-boundary point k = (0, 0, 1)", "distance_to_the_next_conduction_band_eV": 0.31, "hole_mass_mₑ": 0.82, "hole_masses_by_direction_mₑ": {"in the ab plane": 1.1, "along c": 0.51}, "hole_density_of_states_mass_mₑ": 0.87, "effective_density_of_valence_states_at_300_K_per_cm3": 2e+19, "valence_top_at": "zone-boundary point k = (0, 0, 1)", "distance_to_the_next_valence_band_eV": 0.18}, "structure": {"cell": {"a": 8.416, "c": 13.759}, "sites": [["Ba", "4a", 0, 0, 0.25], ["Ba", "8h", 0.1638, 0.6638, 0], ["Ge", "4b", 0, 0.5, 0.25], ["S", "4c", 0, 0, 0], ["S", "16l", 0.1453, 0.6453, 0.3482]], "relaxed_in": "r²SCAN+rVV10", "starting_structure": "a calculated one from the Alexandria database"}, "ground_state": {"method": "r²SCAN+rVV10", "program": "dft", "energy_above_hull_meV_per_atom": 18, "magnetic_order": "none"}, "notes_on_the_results": {"notes": ["The remaining notes are on the crystal's structure and ground state.", "The crystal lies 18 meV per atom above another structure of this formula, a measured one (COD 1562237) in space group Pnma."]}, "run_times": {"this_property": ["r²SCAN+rVV10 single point with band energies, 5 runs (18 atoms, 3×3×3 k-mesh): from 7 s (bands at 18 k-points) to 39 s (bands at 320 k-points) on 16 vCPUs (AMD EPYC), summing to 2.0 min.", "r²SCAN+rVV10 single point with band energies (18 atoms, 3×3×3 k-mesh, bands at 3 k-points): 16 s on 4 vCPUs (Intel Xeon).", "BoltzTraP2, band interpolation and Boltzmann transport (18 atoms, 6 bands, 350 irreducible k-points): 7 s on 4 vCPUs (AMD EPYC).", "Together these used 34 vCPU-minutes."]}}